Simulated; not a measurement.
{"formula": "Cs2PaI5Cl", "space_group": "I4mm", "property": "band gap", "method": {"name": "HSE06, without phonons or spin–orbit coupling", "program": "dft", "known_error": "We have no test on such magnets, and in our tests on four magnetic dioxides of actinides HSE06 missed the measured gap by 0.3 eV on average."}, "notes": ["Whether the gap is direct is judged in the zone of the magnetic cell, which is twice as large as the crystal's primitive cell and folds its bands.", "Spin–orbit coupling, which is left out, splits a partly filled f shell, and may change this gap markedly.", "The remaining notes are on the crystal's structure and ground state.", "Few compounds of Pa have been made, so a missing competing phase is likelier than usual.", "A partly filled 5f shell has several states in r²SCAN, and a calculation can end in one that is up to 0.1 eV per atom above the lowest, with another gap and another ranking of the magnetic orders.", "r²SCAN puts the filled 5f levels of protactinium too high and the empty ones too low, so the real gap may be much wider than r²SCAN's, as it was by 1.5 to 2 eV in our tests of three dioxides.", "r²SCAN+rVV10 can choose the wrong magnetic order, or give one to a crystal that really has none."], "caution": "The crystal's structure or ground state is in some doubt; see the notes after the results.", "values": {"band_gap_eV": 3.25, "gap_type": "direct", "least_direct_gap_eV": 3.25, "band_gap_with_spin_orbit_eV": null}, "structure": {"cell": {"a": 8.409, "c": 11.375}, "sites": [["Cs", "4b", 0, 0.5, 0], ["Pa", "2a", 0, 0, 0.2431], ["I", "2a", 0, 0, 0.5079], ["I", "8c", 0.255, 0.255, 0.2516], ["Cl", "2a", 0, 0, 0.0143]], "relaxed_in": "r²SCAN+rVV10", "starting_structure": "a calculated one from the Alexandria database"}, "ground_state": {"method": "r²SCAN+rVV10", "program": "dft", "energy_above_hull_meV_per_atom": 10, "band_gap_eV": 1.18, "band_gap_with_spin_orbit_eV": 0.96, "magnetic_order": "antiferromagnetic", "kind_of_order_is_decided_in_this_method": false}, "notes_on_the_results": {"notes": ["HSE06 with spin–orbit coupling isn't set up here for magnets. The change that the coupling makes in r²SCAN+rVV10 would leave a gap of 3.03 eV, but what it does to this partly filled shell there needn't hold in HSE06.", "The remaining notes are on the crystal's structure and ground state.", "The ground state's moments on protactinium are the spins alone, without the orbital moments that spin–orbit coupling brings. The real moments on protactinium, and their order, may be quite different, or they may vanish.", "The magnetic order is undecided, since the lowest states are too close to rank with confidence. The spins lie 8.2 Å or more apart and hardly couple, so they would be paramagnetic at all but the lowest temperatures.", "The gap depends on the order: in r²SCAN+rVV10 and on the same k-points, another state, with a net moment of 1.0 μB per formula unit, has a gap that is 0.07 eV narrower."]}, "run_times": {"this_property": ["HSE06 single point with band energies, 2 runs (18 atoms, 8 k-points, bands at 4 k-points, spin-polarised): 6.6 to 17 min each on 32 vCPUs.", "PBEsol+U single point, 2 runs (18 atoms, 4 k-points, spin-polarised): 14 to 16 s each on 4 vCPUs (AMD EPYC).", "PBEsol+U search for the lowest filling of the orbitals (18 atoms, 4 k-points, spin-polarised, light settings): 15 s on 4 vCPUs (Intel Xeon).", "Together these used 12 vCPU-hours."]}}